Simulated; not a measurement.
{"formula": "K2V3O8", "space_group": "P4bm", "property": "refractive index and optical absorption", "method": {"name": "r²SCAN+U by independent particles, moved to HSE06's gap, without excitons, local fields, phonons or spin–orbit coupling", "program": "dft", "known_error": "We have no test on magnets, and in our tests on 54 other crystals with direct gaps over 1.2 eV, it missed the refractive index measured below the gap by 3% on average."}, "notes": ["In a magnet one shift for all transitions is crude, and those within an ion's own shell, which colour many such crystals, are missing.", "The onsets share the error of HSE06's gap. In our tests on seven magnetic oxides of Ti or V, HSE06's gap was 0.9 to 2.2 eV wider than the measured one.", "The remaining notes are on the crystal's structure and ground state.", "r²SCAN+U can choose the wrong magnetic order, or give one to a crystal that really has none.", "A U can give moments to a compound with one d electron that really has none, as it does the metal SrVO₃, and VO₂, whose ions really pair."], "caution": "Some of these results are doubtful; see the notes after them.", "structure": {"cell": {"a": 8.872, "c": 5.282}, "sites": [["K", "4c", 0.1691, 0.6691, 0], ["V", "2a", 0, 0, 0.461], ["V", "4c", 0.3659, 0.8659, 0.4685], ["O", "2a", 0, 0, 0.7639], ["O", "2b", 0.5, 0, 0.3465], ["O", "4c", 0.3693, 0.8693, 0.7777], ["O", "8d", 0.0866, 0.1921, 0.3533]], "relaxed_in": "r²SCAN+U (U = 1 eV on V)", "starting_structure": "a calculated one from the Materials Project"}, "values": {"refractive_index_at_long_wavelengths": 1.89, "electronic_permittivity": 3.57, "refractive_index_at_589_nm": 1.96, "refractive_index_at_589_nm_by_polarisation": {"across c": 1.97, "along c": 1.95}, "birefringence_at_long_wavelengths": 0.022, "birefringence_at_589_nm": 0.024, "abbe_number": 13, "onset_of_direct_absorption_at_1_per_μm_eV": 3.04, "onset_above_band_gap_eV": 0.06, "onset_of_direct_absorption_at_10_per_μm_eV": 3.12, "direct_absorption_at_589_nm_per_μm": 0, "efficiency_of_an_ideal_solar_cell_0.5_μm_thick_by_direct_absorption_percent": 4.2}, "ground_state": {"method": "r²SCAN+U", "program": "dft", "energy_above_hull_meV_per_atom": 0, "magnetic_order": "ferromagnetic", "kind_of_order_is_decided_in_this_method": false}, "notes_on_the_results": {"notes": ["Every transition is moved up by 1.29 eV, which makes the least direct gap 2.98 eV, as in HSE06. That is also its band gap.", "The transition across r²SCAN+U's least direct gap, at Γ, is forbidden or nearly so: its Kane energy 2|p|²/m is under 0.01 eV. The first transition at that point whose mean Kane energy is 1 eV or more lies 2.44 eV higher.", "Some polarisation reaches 1 per μm at 3.02 eV, but from 4.85 to 5.08 eV none does, and only at 5.12 eV do they all. By axis, it is first reached at 3.02 eV across c and 5.12 eV along c. In between, the strongest absorption falls back to 0.37 per μm, at 5.04 eV.", "Up to 10 eV, the mean ε₂, smoothed, has 5 peaks, of which the lowest in energy and the most prominent are 1.6 at 3.2 eV, 0.44 at 4.4 eV, 4.1 at 6.4 eV and 4.8 at 8.9 eV.", "Sunlight (AM1.5G) offers 2.0 mA/cm² above the band gap of 2.98 eV, of which a film 500 nm thick on a mirror, with no reflection at its front, absorbs 1.7. With only the radiative loss of a perfect absorber with that gap, a film's efficiency would be 4.2%.", "A weaker band lies below the main absorption, and the onset at 1 per μm may be either's.", "The remaining notes are on the crystal's structure and ground state.", "The magnetic order is undecided, since the lowest states are too close to rank with confidence."]}, "run_times": {"this_property": ["HSE06 single point with band energies (26 atoms, 16 k-points, bands at 2 k-points, spin-polarised): 50 s on 16 vCPUs (AMD EPYC).", "r²SCAN+U single point with independent-particle optics (26 atoms, 128 k-points, 116 empty bands, spin-polarised): 8.0 min on 16 vCPUs (AMD EPYC).", "r²SCAN+U single point with independent-particle optics (26 atoms, 128 k-points, 1 k-point for the optics, 69 empty bands, spin-polarised): 7.0 min on 4 vCPUs (Intel Xeon Platinum 8488C).", "Together these used 2.8 vCPU-hours."]}}